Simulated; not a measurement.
{"formula": "SrY5In6", "space_group": "Immm", "property": "optical response and colour of a metal", "method": {"name": "r²SCAN", "program": "dft", "known_error": "In our tests on 21 metals, its reflectance near 633 nm missed the measured one by 4 percentage points in the median, but by 19 to 28 in copper, TiN and AuAl₂, and in an earlier test by 38 in VN."}, "notes": ["The spectrum is that of independent particles, without local fields or spin–orbit coupling. The free electrons' damping isn't calculated, but taken as 0.1 eV. The transitions between bands are smeared by 0.1 eV, and their lifetimes, which would smooth peaks and dips, are left out.", "A reflectance is a flat surface's at normal incidence, and the colour is that of its mirror reflection in daylight. They and ε are means over polarisations. The film is free-standing and has that mean ε, and the sunlight is AM1.5G. The sphere is far smaller than the wavelength, and a value for a range is a mean over photon energy.", "The lowest plasmon is taken as the first energy at which ε₁ rises through zero with an ε₂ under 2, or under 5 if that zero is sharp. The strongest peak of energy loss can lie far higher. Over 8 eV ε₁ often grazes zero, so the plasmon can be many eV wide, and another zero could have counted. Its energy hasn't been tested against measurement."], "values": {"unscreened_plasma_energy_of_free_electrons_eV": 3.5, "polarisation_of_plasmon_and_onset": "none, as they are those of the mean ε", "lowest_plasmon_eV": 12.15, "interband_onset_eV": null, "reflectance_percent": {"450 nm": 62, "550 nm": 61, "633 nm": 58, "650 nm": 58}, "permittivity_at_633_nm": {"ε1": -0.77, "ε2": 26}, "interband_ε2": {"0.5 eV": 15, "0.75 eV": 21, "1 eV": 34, "1.25 eV": 35, "1.5 eV": 29, "2 eV": 25, "3 eV": 11, "5 eV": 5.6}, "plasmonic_quality_−ε1/ε2_at_633_nm": 0.03, "colour_CIELAB": {"L*": 82, "a*": -2, "b*": -1, "C*": 3}, "sunlight_absorbed_by_an_opaque_piece_percent": 41, "daylight_through_a_10_nm_film_percent": 17, "width_of_hyperbolic_range_eV": 0.0, "absorption_of_a_small_sphere_in_water_um2_per_um3": {"400 to 700 nm": 15, "700 to 1350 nm": 4.2}, "mean_interband_ε2_from_800_to_2500_nm": 28}, "structure": {"cell": {"a": 5.377, "b": 7.572, "c": 16.126}, "sites": [["Sr", "2a", 0, 0, 0], ["Y", "2d", 0.5, 0, 0.5], ["Y", "4i", 0, 0, 0.3301], ["Y", "4j", 0.5, 0, 0.1592], ["In", "4h", 0, 0.2312, 0.5], ["In", "8l", 0, 0.2593, 0.1711]], "relaxed_in": "r²SCAN", "starting_structure": "a calculated one from the Alexandria database"}, "ground_state": {"method": "r²SCAN", "program": "dft", "energy_above_hull_meV_per_atom": 34, "magnetic_order": "none"}, "notes_on_the_results": {"notes": ["The mean ε₁ first rises through zero at 0.61 eV, but with an ε₂ of 22 that is too damped to count as a plasmon. The lowest zero that is sharp, or has little loss, is the plasmon at 12.15 eV.", "Up to 8 eV, the mean ε₂ of the transitions between bands has a local peak of 36 at 1.2 eV. It is already over 1 at 0.3 eV, the lowest energy that is looked at, so no onset is given. A clear window, in which it stays under 1 just above the plasmon, is looked for only where the plasmon lies under 5 eV.", "The absorption of a small sphere of it in water has no strong, clear peak between 0.5 and 5 eV, but rises to 89 μm² per μm³ by 5 eV. The sphere's plasmon needs ε₁ near −3.5 and a small ε₂.", "From 1.75 eV to 1.92 eV, ε₁ is negative for one polarisation and positive for another. But to count as hyperbolic it has to be larger in size than ε₂ in both, and no such range is 0.05 eV wide. Within that stretch it comes nearest at 1.83 eV, where ε is 0.79 + 28i along a, −1.2 + 27i along b and 1.2 + 27i along c."]}, "run_times": {"this_property": ["r²SCAN single point with independent-particle optics (12 atoms, 192 k-points, 96-point k-mesh for the optics, 193 bands, k·p interpolation between the k-points): 3.0 min on 4 vCPUs (AMD EPYC)."]}}